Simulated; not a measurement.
{"material": "Ag₃Sn with Fe on 5 of 18 Ag sites and Pb on 3 of 6 Sn sites", "family": "alloyed compounds of solder joints and wire bonds", "design": {"compound": "Ag3Sn", "pad_additive": "Fe", "pad_percent": 30, "solder_additive": "Pb", "solder_percent": 50}, "method": "r²SCAN with PAW at 550 eV and 0.25 eV of Methfessel–Paxton smearing, on a k-mesh that stands for a block about 54 Å wide (80 Å for cells of up to eight atoms). The cell and atoms are relaxed within their starting symmetry, from a measured structure or a listed one that a learned potential may have relaxed. Additives sit where the learned potential PET-MAD, by relaxing candidates, finds them lowest. The elements and rivals were relaxed beforehand in the same way. Where a crystal has no moments and its bands overlap by under 0.4 eV, its gap is given too, in r²SCAN and HSE06, without spin–orbit coupling.", "check_against_measurements": {"summary": "For plain compounds the change of volume passed its check against diffraction, where differences between two missed by 1.6 percentage points (root mean square, 106 crystals), or 2.1 for those of Fe and Co (19). So did an additive's effect on it in alloys without Fe or Co, missing by 0.8 in 10 series. The heat was compared with calorimetry on 52 crystals, and on 11 additions, whose effects it missed by 3.7 kJ for each mole of atoms, against a bar of 2.5, and the energy above rivals is unchecked.", "properties": {"change of volume": {"bar": "missed, with an error in an additive's effect of 1.01 percentage points in alloys with Fe or Co, the only ones that missed, against a bar of 1 and 1.7 for predicting no change", "least_change_taken_as_resolved": "2.2 percentage points"}, "heat of reaction": {"bar": "missed, with an error in a change of 11 kJ for each mole of atoms, against a bar of 8 and 27 for predicting no change", "least_change_taken_as_resolved": "11.1 kJ/mol of atoms"}}}, "no_result": "The electrons did not reach self-consistency.", "run_times": ["search of arrangements with the learned potential PET-MAD (24 atoms): 224 s on 16 vCPUs (AMD EPYC).", "a step, with no result: 2,782 s on 16 vCPUs (AMD EPYC)."]}